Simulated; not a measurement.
{"formula": "Sc2RuIn3", "space_group": "P6_3/mmc", "property": "orbital make-up of the electronic states", "method": {"name": "r²SCAN, with Löwdin's projections of the states", "program": "our DFT code", "known_error": "In our tests on 61 crystals, our DFT code and VASP agreed within 0.05 eV on a centre and 1 point on a share nine times in ten, but another choice of orbitals often changes a share by 10 to 60% of itself, and typically moves a centre by 0.1 eV, or by 0.3 for an early metal's d and 0.7 for a metal's p."}, "notes": ["Our DFT code projects the states on free atoms' orbitals, made orthogonal by Löwdin's method, and our own script averages over energy, so counts and shares are approximate.", "A shell's centre is the mean energy of the middle 80% of its filled states, over all its element's atoms, and its marks are the means around their 10% and 90% points. Its count includes its share of the bonds, so a formally empty shell has one too.", "Energies are from the Fermi level, and states are counted down to −12 eV, or −17 for Sc 3d, In 5s and In 5p. A shell may have gaps between its marks, so its centre is a mean and needn't be a level. Weight in a distant band can pull a mark far out, and the centre too.", "Densities of states are of both spins, and are converged to about 5%, except beside narrow peaks and in dips. Those at the Fermi level are averaged over about 0.1 eV, so beside a steep edge they take in its tail.", "The rest of the states lies in shells that aren't named, such as most elements' outer s, or in no orbital, as between the atoms. Most metals' empty p shells aren't projected on, so their neighbours' counts and shares take in part of that weight.", "The d shell of Sc is wide enough to take in part of the neighbours' states, so its weight in the filled states and at the Fermi level can be too high.", "These states are calculated without spin–orbit coupling, which would split In 5p."], "caution": "The crystal's structure or ground state is in some doubt; see the notes after the results.", "values": {"filled_shells": {"Sc 3d": {"electrons_per_atom": 1.7, "centre_eV": -1.4, "lower_mark_eV": -4.3, "upper_mark_eV": -0.2}, "Ru 4d": {"electrons_per_atom": 7.5, "centre_eV": -1.71, "lower_mark_eV": -3.3, "upper_mark_eV": -0.7}, "In 5s": {"electrons_per_atom": 1.0, "centre_eV": -6.3, "lower_mark_eV": -9.0, "upper_mark_eV": -2.3}, "In 5p": {"electrons_per_atom": 2.4, "centre_eV": -3.12, "lower_mark_eV": -7.3, "upper_mark_eV": -0.6}}, "states_at_the_fermi_level_per_eV_per_atom": 0.55, "mean_states_per_eV_per_atom_in_ranges_from_the_fermi_level": {"−1.5 to 0 eV": 0.82, "−0.3 to 0 eV": 0.6, "0 to 0.3 eV": 0.4, "0 to 1.5 eV": 0.72}, "shares_at_the_fermi_level_percent": {"Sc 3d": 48, "Ru 4d": 24, "In 5p": 21, "In 5s": 2, "the rest": 5}, "states_at_the_fermi_level_per_eV_per_atom_of_its_element": {"Sc 3d": 0.8, "Ru 4d": 0.78, "In 5s": 0.021, "In 5p": 0.23}}, "structure": {"cell": {"a": 5.681, "c": 8.868}, "sites": [["Sc", "4f", "1/3", "2/3", 0.0523], ["Ru", "2a", 0, 0, 0], ["In", "6h", 0.833, 0.666, 0.25]], "relaxed_in": "r²SCAN", "starting_structure": "a calculated one from the Alexandria database"}, "ground_state": {"method": "r²SCAN", "program": "our DFT code", "energy_above_hull_meV_per_atom": 131, "magnetic_order": "ferromagnetic", "kind_of_order_is_decided_in_this_method": false}, "notes_on_the_results": {"notes": ["Within 1.5 eV of the Fermi level the density of states, per eV and atom and averaged over about 0.1 eV, is highest (1.42) at +0.90 eV. It stays above half of that from +0.58 to +1.18 eV. Within 1.5 eV of the Fermi level it is lowest (0.28) at +0.35 eV.", "The remaining notes are on the crystal's structure and ground state.", "The magnetic order is undecided, since the lowest states are too close to rank with confidence. DFT often gives a metal weak moments that the real one lacks, so this one's may not be real."]}, "run_times": {"this_property": ["Our DFT code, r²SCAN single point with density of states (12 atoms, 196 k-points, 1,568-point k-mesh for the density of states, spin-polarised): 54 s on 16 vCPUs (Intel Xeon)."]}}